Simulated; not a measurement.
{"formula": "TaVO5", "space_group": "Pnma", "property": "relaxed structure and formation energy", "method": {"name": "r²SCAN", "program": "dft", "known_error": "On oxides and halides in our tests, it missed measured formation enthalpies by 0.07 eV per atom and volumes by 1% on average. Its competing phases and elements may have used one too. Put on one zero, their energies agreed within 0.13 meV per atom in nine of ten, but about one magnetic run in fifty ended in another state."}, "notes": ["The values with spin–orbit coupling rest on a further run, with no atom moved. All the others leave it out.", "The hull is built from a list of measured and predicted phases of these elements, in the same method. Most of those were relaxed by a learned potential and then loosely by DFT, which in a few left the potential's cell as it was.", "In our tests the cohesive energies of 22 transition metals missed by 0.4 eV per atom on average, and a compound carries its elements' errors in proportion.", "A label such as O1 counts that element's sites, in the structure's order.", "The formation energy is relative to bcc Ta, bcc V and O₂ molecules.", "In our tests on thirteen oxides of pentavalent V, the gap in r²SCAN was from 13% narrower than the measured one to 30% wider, and more often wider."], "structure": {"cell": {"a": 11.895, "b": 5.55, "c": 6.974}, "sites": [["Ta", "4c", 0.0586, 0.25, 0.1573], ["V", "4c", 0.3456, 0.25, 0.9702], ["O", "4a", 0, 0, 0], ["O", "4c", 0.2046, 0.25, 0.0275], ["O", "4c", 0.423, 0.25, 0.1771], ["O", "8d", 0.1237, -0.0005, 0.342]], "relaxed_in": "r²SCAN", "before_relaxation": {"source": "a measured one from the Crystallography Open Database", "space_group": "Pnma", "cell": {"a": 11.86, "b": 5.516, "c": 6.928}, "sites": [["Ta", "4c", 0.061, 0.25, 0.157], ["V", "4c", 0.339, 0.25, 0.957], ["O", "4a", 0, 0, 0], ["O", "4c", 0.203, 0.25, 0.036], ["O", "4c", 0.418, 0.25, 0.162], ["O", "8d", 0.119, 0.01, 0.368]]}}, "values": {"formation_energy_eV_per_atom": -2.834, "energy_above_hull_meV_per_atom": 0, "cohesive_energy_eV_per_atom": 6.67, "band_gap_eV": 2.56, "gap_is_direct": false, "least_direct_gap_eV": 2.59, "density_g_per_cm3": 4.5, "volume_Å3_per_atom": 16.44, "magnetic_order": "none", "formation_energy_with_spin_orbit_eV_per_atom": -2.831, "band_gap_with_spin_orbit_eV": 2.55, "least_direct_gap_with_spin_orbit_eV": 2.57, "dimensions_of_bonding": 3, "is_polar": false, "nearest_neighbours_Å": {"V–O": 1.69, "Ta–O": 1.9}, "neighbours": {"Ta": "6 O at 1.90 to 2.05 Å [TaO₆ octahedron, angles 86 to 94°]", "V": "4 O (2 at 1.69, 1 at 1.71 and 1 at 1.72 Å) [VO₄ tetrahedron]", "O1": "2 Ta at 1.90 Å (180° apart)", "O2": "1 V at 1.72 Å and 1 Ta at 1.96 Å (V–O–Ta 166°)", "O3": "1 V at 1.71 Å and 1 Ta at 1.98 Å (V–O–Ta 158°)", "O4": "1 V at 1.69 Å and 1 Ta at 2.05 Å (V–O–Ta 166°)"}, "shortest_distances_of_other_pairs_Å": {"Ta–V": 3.63, "Ta–Ta": 3.8}, "lowest_mixture_of_other_formulas": [{"formula": "Ta9VO25", "space_group": "I-4", "share_of_atoms": 0.556, "formation_energy_eV_per_atom": -3.051, "structure_is_from": "the Materials Project"}, {"formula": "V2O5", "space_group": "P4/n", "share_of_atoms": 0.444, "formation_energy_eV_per_atom": -2.478, "structure_is_from": "our own calculations"}], "energy_above_that_mixture_meV_per_atom": -37}, "measured": ["Measured at an unlisted temperature: a = 11.860 Å, b = 5.516 Å and c = 6.928 Å (Chahboun et al., Materials Research Bulletin, 1988; COD 1001386). The relaxed volume is 1.6% larger. In the measured cell, the relaxed fractional coordinates put every atom within 0.20 Å of its measured place.", "Measured: volume 16.19 Å³/atom (diffraction)."], "notes_on_the_results": {"notes": ["DFT reaches this structure both by itself and after a learned potential has taken the relaxation's first steps. No distortion of lower symmetry was looked for, except any that an order of spins or orbitals brings, so the crystal may be unstable against one.", "Through its 6 O, Ta shares corners with 2 Ta (Ta–O–Ta 180°) and 4 V. Through its 4 O, V shares corners with 4 Ta.", "The V₂O₅ in the mixture lies 12 meV per atom below a measured form, which is in space group Pmmn (COD 2020756).", "Another structure of this formula, one from the Materials Project in space group P2_1/c, is level with the crystal, and has nearly the same volume.", "The relaxed crystal is itself among the listed phases, one from the Materials Project, and the Materials Project or the COD lists a sample in its space group.", "No moments survive from a start with parallel spins.", "The band gap is indirect, from the zone-boundary point k = (0.5, 0, 0.5) to Γ. The least direct gap lies at Γ. Here k is in the reciprocal axes of the conventional cell."]}, "run_times": {"relaxation_and_ground_state": ["The learned potential PET-OMat, first guess at the structure, which DFT may not use (28 atoms): 9 s on 4 vCPUs (AMD EPYC).", "r²SCAN single point, 4 runs (28 atoms): from 12 s (18 k-points) to 84 s (80 k-points) on 4 vCPUs, summing to 2.4 min.", "r²SCAN relaxation, 2 runs (28 atoms): 13 s (18 k-points, 6 steps) and 20 s (24 k-points, 7 steps) on 4 vCPUs (AMD EPYC).", "r²SCAN single point with band energies (28 atoms, 24 k-points, bands at 60 k-points): 12 s on 16 vCPUs (AMD EPYC).", "r²SCAN single point with band energies (28 atoms, 24 k-points, bands at 22 k-points): 22 s on 4 vCPUs (AMD EPYC 9R45).", "r²SCAN+SOC single point with band energies (28 atoms, 18 k-points, bands at 11 k-points): 16 s on 16 vCPUs (AMD EPYC).", "Together these used 21 vCPU-minutes."]}}